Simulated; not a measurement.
{"formula": "Sc5GaAl4", "space_group": "P4/mmm", "property": "plasma frequency and Fermi velocity", "method": {"name": "r²SCAN", "program": "The DFT code and BoltzTraP2 26.3.1", "known_error": "In our tests on 28 metals, its plasma frequencies missed the measured ones by 13% in the median and were mostly too high, most of all in the magnets Fe and FeSn, at 1.7 and 2.6 times the measured."}, "notes": ["BoltzTraP2 interpolated the bands from 4704 irreducible k-points. The sums over the Fermi surface are at 300 K, without spin–orbit coupling. The plasma frequency is Drude's, unscreened. All electrons are taken to have one mean free path λ, which isn't calculated. Correlations that make electrons heavier are left out."], "values": {"plasma_frequency_eV": 3.39, "rms_fermi_velocity_1e5_m_per_s": 4.75, "resistivity_times_mean_free_path_1e-16_ohm_m2": 21.5, "lowest_plasma_frequency_eV": 3.09, "highest_plasma_frequency_eV": 3.53, "resistivity_times_mean_free_path_along_best_axis_1e-16_ohm_m2": 20.3, "resistivity_times_mean_free_path_along_worst_axis_1e-16_ohm_m2": 24.4}, "structure": {"cell": {"a": 3.362, "c": 16.851}, "sites": [["Sc", "1a", 0, 0, 0], ["Sc", "2g", 0, 0, 0.2005], ["Sc", "2g", 0, 0, 0.4024], ["Ga", "1d", 0.5, 0.5, 0.5], ["Al", "2h", 0.5, 0.5, 0.1003], ["Al", "2h", 0.5, 0.5, 0.3006]], "relaxed_in": "r²SCAN", "starting_structure": "a calculated one from the Alexandria database"}, "ground_state": {"method": "r²SCAN", "program": "dft", "energy_above_hull_meV_per_atom": 26, "magnetic_order": "none"}, "notes_on_the_results": {"notes": ["The plasma frequency is 3.53 eV in the ab plane and 3.09 along c, with a root mean square of 3.39. On their own k-mesh, these sums have 0.37 states per eV and atom at the Fermi level.", "The resistivity times λ is 20.3 × 10⁻¹⁶ Ω m² in the ab plane and 24.4 along c, with a harmonic mean of 21.5."]}, "run_times": {"this_property": ["r²SCAN single point with band energies (10 atoms, 256 k-points, bands at 56 k-points): 14 s on 4 vCPUs (AMD EPYC).", "r²SCAN single point with band energies, 12 runs (10 atoms, 256 k-points): from 7 s (bands at 128 k-points) to 32 s (bands at 1,810 k-points) on 16 vCPUs (AMD EPYC), summing to 3.2 min.", "BoltzTraP2, band interpolation and Boltzmann transport, 5 runs (10 atoms, 9 bands): from 4 s (56 irreducible k-points) to 21 s (1,810 irreducible k-points) on 4 vCPUs (AMD EPYC), summing to 39 s.", "BoltzTraP2, band interpolation and Boltzmann transport (10 atoms, 9 bands, 4,704 irreducible k-points): 1.8 min on 32 vCPUs (AMD EPYC).", "Together these used 1.8 vCPU-hours."]}}